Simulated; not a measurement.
{"step": "CHNH* → CH* + NH*", "face": "D0₂₃-ZrAl₃(110)", "about": "Part of a network of reactions for the thermal atomic layer deposition of ZrAl3 on itself. The slab was cut from the crystal at rev-vdW-DF2's lattice (a = 4.007, c = 17.296 Å), and is 8.6 Å thick, with its lowest 57% of atoms held and Al outermost. In rev-vdW-DF2 it had the lowest surface energy of 26 endings of 5 low-index faces that aren't polar, each in its smallest cell, at chemical potentials midway between those of the film's equilibria with its two neighbouring solids. In rev-vdW-DF2's tests of this slab with Cl, CO and an adatom, a finer k-mesh than the energies' moved an energy of adsorption by up to 0.03 eV (1.9%), a wider cell (where the site was the same) by 0.01 eV (0.7%), and more held layers by 0.05 eV (3.6%), where the percentages are of those energies' mean size. The film is taken to be this form of the crystal, though it may grow in another, or be amorphous.", "method": "Plane-wave PAW DFT in our DFT code. rev-vdW-DF2 made the structures and vibrations, from starts that learned potentials proposed, and r²SCAN+rVV10, optB88-vdW and RPBE are single points on those structures. optB88-vdW is close kin to rev-vdW-DF2, so their agreement shows little, and RPBE has no dispersion, so it binds large fragments too weakly. A star marks what is adsorbed. Each fragment is alone in its cell on a clean face, where a film that grows is crowded and rough. Energies are electronic, with no zero-point energy unless they say so. The slab is Al66Zr18, with its lowest 48 atoms held, in a cell of 1.47 nm² by 25 Å, with a dipole correction. Its k-mesh is 2×2 shifted for structures and 3×3 shifted for energies, which are extrapolated from a Gaussian smearing of 0.2 eV. Each energy had a search for lower electronic states. rev-vdW-DF2's also tested for a magnet, and the other methods have spin only where it found one. Wavenumbers are with the slab held still, so by the reduced mass the stretch of a bond to one of its atoms is too low, by up to about half where that atom is much the lighter. Reactants and products are each at their lowest found, and apart, from runs that aren't among those timed here. Atoms count as bonded within 1.22 times the sum of their covalent radii plus 0.1 Å, and hollows of different stacking aren't told apart.", "search": "The learned potential PET-MAD began 18 scans and 40 guesses with the bonds half made, and refined the lowest, which it also tried at 24 other places. Another learned potential climbed from 32 copies of the lowest tops. DFT tried 1 of the lowest paths, and a lower one may exist. Moves between sites and conformers are taken to be faster than the step. One calculator jumped between all these structures, which is the likely cause of any warning on its trajectory's energy.", "known_errors": ["Against 15 barriers of small molecules on Ru, Rh, Ir and NiAl, derived from measurements (three are those of functionals that match molecular beams, one of them RPBE), the mean absolute error was 0.41 eV (46% of the mean size) in rev-vdW-DF2, 0.50 (55%) in r²SCAN+rVV10, 0.35 (39%) in optB88-vdW and 0.16 (18%) in RPBE. On average rev-vdW-DF2 put the 7 from the gas 0.56 eV (77%) too low, the 5 splittings on the surface 0.29 eV (31%) too low and the 3 recombinations 0.28 eV (22%) too high. In rev-vdW-DF2, 29 differences between them of over 0.2 eV (0.87 on average) were 58% off, and 86% had the right sign. So rev-vdW-DF2 missed our pass mark (0.2 eV and 25%, with differences under 50% off and 85% right in sign). RPBE met it. Trends between faces are barely tested. No measured case had a halogen, a precursor or a large ligand, or was on Mo or a silicide.", "A random 162 steps were searched again on PET-MAD alone, about three times as hard and from another seed. In rev-vdW-DF2 its top was over 0.1 eV lower (about 14% of a typical barrier) in 24, and that much higher in 11. Only 10 of the lower ones were converged saddles that lead to the products, and those were at most 0.5 eV lower.", "As a test of the program alone, VASP made r²SCAN+rVV10 single points on the same structures for 1099 steps of smaller fragments without spin. Its barriers differed from our DFT code's by a mean 0.004 eV (0.6% of their mean size), and by at most 0.03."], "outcome": "The top is a saddle that was converged on DFT's forces, with a negative curvature along its mode. DFT relaxations from its two sides gave the structures before and after it. Those could stop at 0.05 eV/Å, so either may be a shelf and no true minimum.", "top_above_the_reactants_eV": {"rev-vdW-DF2": 0.76, "r²SCAN+rVV10": 0.77, "optB88-vdW": 0.72, "RPBE": 0.82, "range": "0.10 eV, 13% of their mean size (0.05 eV without RPBE)"}, "reaction_energy_eV": {"rev-vdW-DF2": -0.94, "r²SCAN+rVV10": -1.16, "optB88-vdW": -1.07, "RPBE": -0.87, "range": "0.29 eV, 29% of their mean size (0.22 eV without RPBE)", "signs": "agree"}, "rates": {"about": "By transition-state theory, at kT/h over the highest in free energy of the top and the two sides, with no tunnelling, diffusion or count of equivalent paths. Where two fragments meet, a constant is per site, and is to be multiplied by both coverages. The adsorbate's atoms vibrate harmonically on a rigid slab, with imaginary modes and those under 50 cm⁻¹ raised to that, which understates the entropy of what is loosely bound.", "°C": [200, 300, 400], "forward": {"rev-vdW-DF2_zero_point_change_to_the_top_eV": -0.11, "rev-vdW-DF2_prefactor_over_the_top_at_300_°C_per_s": "1.0e+13", "log10_rate_constant_per_s": {"rev-vdW-DF2": [6.0, 7.3, 8.2], "r²SCAN+rVV10": [6.0, 7.3, 8.2], "optB88-vdW": [6.4, 7.7, 8.5], "RPBE": [5.4, 6.8, 7.8], "range": [1.0, 0.9, 0.7], "range_without_RPBE": [0.4, 0.4, 0.3]}}, "backward": {"rev-vdW-DF2_zero_point_change_to_the_top_eV": -0.01, "rev-vdW-DF2_prefactor_over_the_top_at_300_°C_per_s": "4.1e+12", "log10_rate_constant_per_s": {"rev-vdW-DF2": [-5.5, -2.3, 0.0], "r²SCAN+rVV10": [-7.8, -4.2, -1.7], "optB88-vdW": [-6.3, -3.0, -0.7], "RPBE": [-5.2, -2.1, 0.1], "range": [2.6, 2.1, 1.8], "range_without_RPBE": [2.3, 1.9, 1.7]}}}, "in_rev-vdW-DF2": {"apart": {"CHNH*": "C to 1 Al and 1 Zr; N to 1 Al and 1 Zr", "CH*": "C to 2 Al and 2 Zr", "NH*": "N to 2 Al and 1 Zr"}, "along_the_path": {"before": {"eV_against_the_top_on_the_structures_mesh": -0.46, "parting_C1–N3_Å": 1.52, "bonded": "C to 2 Al and 1 Zr; N to 2 Al and 1 Zr"}, "top": {"eV_against_the_top_on_the_structures_mesh": 0.0, "parting_C1–N3_Å": 2.05, "bonded": "C to 2 Al and 1 Zr; N to 2 Al and 1 Zr"}, "after": {"eV_against_the_top_on_the_structures_mesh": -0.69, "parting_C1–N3_Å": 2.73, "bonded": "C to 2 Al and 1 Zr; N to 2 Al and 1 Zr"}}, "at_the_top": {"bonds_to_the_slab_Å": {"C1–Al(s)": [2.08, 2.08], "C1–Zr(s)": [2.24], "N3–Al(s)": [1.96, 1.96], "N3–Zr(s)": [2.33]}, "own_bonds_Å": {"C1–H2": 1.1, "N3–H4": 1.03}, "bader_charge_e": -2.42, "bader_charges_e": {"C1": -1.23, "H2": 0.05, "N3": -1.6, "H4": 0.36}, "work_function_eV": {"clean": 4.21, "with_it": 3.97}, "d_band_centre_of_the_bonded_atoms_when_clean_eV": 1.24, "largest_move_of_a_slab_atom_Å": 0.24, "wavenumbers_cm-1": "427i 258 350 422 433 478 688 750 817 852 3021 3349", "structure_Å": "C1 0.00 0.00 0.68; H2 -0.11 0.11 1.77; N3 1.46 -1.43 0.64; H4 1.79 -1.76 1.55; Zr(s) -0.61 0.60 -1.38; Al(s) 1.95 0.38 0.10; Al(s) -0.35 -1.96 0.10; Zr(s) 2.26 -2.23 -1.41"}}, "run_times": ["a search for a fragment's poses with the learned potential PET-MAD (88 atoms): 241 s on 16 vCPUs (Intel Xeon).", "a search for a step's saddles with the learned potential PET-MAD (88 atoms): 817 s on 16 vCPUs (AMD EPYC).", "rev-vdW-DF2 search for a saddle and its ends in our DFT code, with the learned potential PET-MAD choosing the steps (88 atoms): 460 s on 16 vCPUs (Intel Xeon).", "rev-vdW-DF2 relaxation of a slab in our DFT code (84 atoms): 34 s on 16 vCPUs (Intel Xeon).", "rev-vdW-DF2 single point on a slab in our DFT code, with a search for lower electronic states, 3 runs (84 to 88 atoms): 63 to 329 s each on 16 vCPUs (AMD EPYC, Intel Xeon).", "r²SCAN+rVV10 single point on a slab in our DFT code, with a search for lower electronic states, 2 runs (84 to 88 atoms): 99 to 253 s each on 16 vCPUs (AMD EPYC, Intel Xeon).", "optB88-vdW single point on a slab in our DFT code, with a search for lower electronic states, 2 runs (84 to 88 atoms): 56 to 89 s each on 16 vCPUs (AMD EPYC, Intel Xeon).", "RPBE single point on a slab in our DFT code, with a search for lower electronic states, 2 runs (84 to 88 atoms): 31 to 34 s each on 16 vCPUs (AMD EPYC).", "searches for saddles and their ends with a learned potential, and not DFT (88 atoms): 14 s on one shared H100.", "rev-vdW-DF2 force constants of an adsorbate by finite differences in our DFT code (88 atoms): 552 s on 16 vCPUs (Intel Xeon)."]}